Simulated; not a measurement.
{"formula": "Ba5(BO3)3F", "space_group": "Pnma", "property": "relaxed structure and ground state", "method": {"name": "r²SCAN+rVV10", "program": "dft", "in_general": "The crystal is relaxed with density functional theory in a plane-wave PAW code, using r²SCAN+rVV10, with spin. That is r²SCAN, a meta-GGA functional, with the nonlocal rVV10 term for dispersion forces. DFT starts from a learned potential's guess (PET-MAD or PET-OMat) where that lies near the starting structure, and from the starting structure too where the guess goes far. A few collinear magnetic orders are tried wherever a moment survives, and the relaxation keeps the starting symmetry unless such an order lowers it. All this is at 0 K, for perfectly ordered crystals, without zero-point energy, spin–orbit coupling or a Hubbard U."}, "structure": {"cell": {"a": 7.562, "b": 14.706, "c": 10.274}, "sites": [["Ba", "4c", 0.2106, 0.25, 0.0221], ["Ba", "8d", 0.028, 0.6101, 0.2508], ["Ba", "8d", 0.2392, 0.1198, 0.3733], ["B", "4c", 0.2181, 0.25, 0.6144], ["B", "8d", 0.1986, 0.0401, 0.0594], ["O", "4c", 0.0621, 0.25, 0.5454], ["O", "4c", 0.2171, 0.25, 0.7495], ["O", "4c", 0.3777, 0.25, 0.5497], ["O", "8d", 0.0877, 0.0878, 0.1419], ["O", "8d", 0.2163, 0.037, 0.6044], ["O", "8d", 0.2254, 0.0686, 0.9324], ["F", "4c", 0.4035, 0.25, 0.2353]], "relaxed_in": "r²SCAN+rVV10", "starting_structure": "a measured one from the Crystallography Open Database", "before_relaxation": {"space_group": "Pnma", "cell": {"a": 7.608, "b": 14.83, "c": 10.287}, "sites": [["Ba", "4c", 0.2123, 0.25, 0.0207], ["Ba", "8d", 0.0262, 0.6101, 0.2517], ["Ba", "8d", 0.2441, 0.1195, 0.3737], ["B", "4c", 0.2194, 0.25, 0.6147], ["B", "8d", 0.1996, 0.0407, 0.0597], ["O", "4c", 0.0654, 0.25, 0.5461], ["O", "4c", 0.2187, 0.25, 0.7494], ["O", "4c", 0.3794, 0.25, 0.5507], ["O", "8d", 0.0919, 0.0884, 0.1428], ["O", "8d", 0.2193, 0.0373, 0.6052], ["O", "8d", 0.2265, 0.0685, 0.9336], ["F", "4c", 0.3984, 0.25, 0.2351]]}}, "values": {"volume_Å3_per_atom": 15.87, "density_g_per_cm3": 5.13, "formation_energy_eV_per_atom": -3.19, "cohesive_energy_eV_per_atom": 6.33, "band_gap_eV": 4.64, "least_direct_gap_eV": 4.64, "magnetic_order": "none"}, "measured": ["Measured at an unlisted temperature: a = 7.608 Å, b = 14.830 Å and c = 10.287 Å (Rashchenko et al., Journal of Applied Crystallography, 2013; COD 2300387). The relaxed volume is 1.6% smaller. In the measured cell, the relaxed fractional coordinates put every atom within 0.04 Å of its measured place."], "notes_on_the_results": {"notes": ["Relaxed Ba₅(BO₃)₃F: space group Pnma, 72 atoms in the primitive cell, 15.87 Å³ per atom, 5.13 g/cm³", "Neighbours: Ba1 has 7 O at 2.62 to 2.84 Å and 1 F at 2.63 Å [1 more F at 3.41 Å]. Ba2 has 9 O at 2.60 to 3.15 Å. Ba3 has 6 O at 2.67 to 2.93 Å and 2 F at 2.69 and 3.37 Å [1 more O at 3.61 Å]. B1 and B2 have 3 O at 1.38 to 1.39 Å. O1, O2 and O3 have 1 B at 1.38 to 1.39 Å and 5 Ba at 2.62 to 3.01 Å. O4 and O6 have 1 B at 1.38 Å and 4 Ba at 2.68 to 3.15 Å. O5 has 1 B at 1.38 Å and 3 Ba (1 at 2.60, 1 at 2.67 and 1 at 2.68 Å). F has 6 Ba (3 at 2.63 to 2.69 and 3 at 3.37 to 3.41 Å). The shortest Ba–B distance is 3.07 Å and Ba–Ba 3.78 Å.", "Formation energy: −3.190 eV per atom, from bcc Ba (space group Im-3m), α-rhombohedral B (space group R-3m), O₂ molecules and F₂ molecules.", "Magnetism: no moments survive from a start with parallel spins.", "Band gap (r²SCAN+rVV10): 4.64 eV, direct, at Γ."]}, "run_times": {"this_calculation": ["The learned potential PET-MAD, first guess at the structure, which DFT may not use (72 atoms): 19 s on 4 vCPUs (AMD EPYC).", "r²SCAN+rVV10 single point, 2 runs (72 atoms): 24 s (36 k-points) and 30 s (12 k-points, spin-polarised) on 16 vCPUs (AMD EPYC).", "r²SCAN+rVV10 relaxation (72 atoms, 12 k-points, 5 steps): 28 s on 16 vCPUs (AMD EPYC).", "r²SCAN+rVV10 single point with band energies, 2 runs (72 atoms, 12 k-points): 15 s (bands at 4 k-points) and 74 s (bands at 28 k-points) on 16 vCPUs (AMD EPYC).", "Together these used 47 vCPU-minutes."]}}